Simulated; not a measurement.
{"formula": "Mg2ScTaO6", "space_group": "R3", "property": "spin–orbit splittings at the band edges", "method": {"name": "r²SCAN with spin–orbit coupling", "program": "dft", "known_error": "In our tests on 11 semiconductors with no atom heavier than tellurium, r²SCAN's split-off energies were typically 5% under the measured ones (in Carrier and Wei, arXiv:cond-mat/0403409), while its gaps are usually too narrow, and its spin splittings have had only one test against measurement (Sakano et al., arXiv:1205.3005)."}, "notes": ["The bands, and so the gap, were made self-consistent with spin–orbit coupling, with no atom moved.", "Coordinates of k are in the reciprocal axes of the conventional cell.", "The remaining notes are on the crystal's structure and ground state.", "In a wide-gap oxide of Ti, V, Nb, Ta, Mo or W, the gap in r²SCAN is typically 0 to 15% below the measured edge of absorption, by our tests.", "With spin–orbit coupling a gap in r²SCAN is usually too narrow, so it needn't be nearer the real one than the gap without."], "structure": {"cell": {"a": 5.201, "c": 14.052}, "sites": [["Mg", "3a", 0, 0, 0], ["Mg", "3a", 0, 0, 0.499], ["Sc", "3a", 0, 0, 0.7123], ["Ta", "3a", 0, 0, 0.2074], ["O", "9b", 0.0327, 0.3444, 0.2715], ["O", "9b", 0.0408, 0.6709, 0.7756]], "relaxed_in": "r²SCAN", "starting_structure": "a calculated one from the Alexandria database"}, "values": {"r²SCAN_gap_without_the_coupling_eV": 4.94, "r²SCAN_gap_with_the_coupling_eV": 4.83, "valence_top_at": "near k = (0, 0, 0.5)", "conduction_bottom_at": "near k = (0.42, 0.25, 0.04)", "valence_spin_splitting_meV": 42, "conduction_spin_splitting_meV": 120}, "ground_state": {"method": "r²SCAN", "program": "dft", "energy_above_hull_meV_per_atom": 15, "magnetic_order": "none"}, "notes_on_the_results": {"notes": ["Without the coupling, neither edge is a threefold level that lies clear of the other bands, so no split-off energy is given.", "Spins at the valence edge: the band's two branches lie 42 meV apart, with their spins along [0 0 1]. The edge is a valley away from the k-points at which time reversal makes them meet, so it has no linear coefficient. Of such points the band comes nearest to the edge at Γ, 72 meV lower, near which its branches part by 2αk, with α of 0.49 eV Å along [0 0 1] and next to nothing across it.", "Spins at the conduction edge: the band's two branches lie 119 meV apart. The edge is a valley away from the k-points at which time reversal makes them meet, so it has no linear coefficient. Of such points the band comes nearest to the edge at the zone-boundary point k = (0.5, 0, 0.5), 124 meV higher, near which its branches part by 2αk, with α of 0.81 eV Å roughly along [3 1 −1], 0.12 roughly along [0 1 0], and next to nothing at right angles to both."]}, "run_times": {"this_property": ["r²SCAN+SOC single point with band energies (10 atoms, 98 k-points, with a search for the band edges over many further k-points): 14 s on 16 vCPUs (AMD EPYC)."]}}